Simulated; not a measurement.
{"formula": "SmYS2Br2", "space_group": "Pmm2", "property": "refractive index and optical absorption", "method": {"name": "r²SCAN+rVV10 by independent particles, moved to HSE06's gap, without excitons, local fields, phonons or spin–orbit coupling", "program": "our DFT code", "known_error": "We have no test with 4f electrons held in the core, and in our tests on 54 other crystals with direct gaps over 1.2 eV, it missed the refractive index measured below the gap by 3% on average."}, "notes": ["Local fields would lower the index and the absorption most for light polarised perpendicular to its layers. In our tests on four layered semiconductors, that index less the one within the layers was 0.2 to 0.6 too high, so a large birefringence may be half the real one, and a small one many times too small or of the wrong sign. The 4f electrons of Sm are held in the core, so every transition from or to them is missing, and the real crystal can absorb light below these onsets.", "The onsets share the error of HSE06's gap. In our tests on six semiconductors with 4f electrons in the core, HSE06's gap was narrower than the measured one, mostly an edge of absorption, by 0.35 eV on average and by up to 0.6.", "The remaining notes are on the crystal's structure and ground state.", "Sm is calculated as trivalent, with its 4f electrons held in the core, so their moment and levels are left out. Its PAW file is pslibrary's, regenerated with an added f projector that was set by agreement with VASP.", "Sm's empty 4f level may really lie below the conduction band, and narrow the gap.", "The gap in r²SCAN+rVV10 is usually too narrow, unless a real 4f level lies inside it."], "caution": "The crystal's structure or ground state is in some doubt; see the notes after the results.", "structure": {"cell": {"a": 4.127, "b": 5.404, "c": 8.002}, "sites": [["Sm", "1a", 0, 0, 0], ["Y", "1d", 0.5, 0.5, 0.291], ["S", "1b", 0, 0.5, 0.065], ["S", "1c", 0.5, 0, 0.2365], ["Br", "1b", 0, 0.5, 0.5308], ["Br", "1c", 0.5, 0, 0.7521]], "relaxed_in": "r²SCAN+rVV10", "starting_structure": "a calculated one from the Open Quantum Materials Database"}, "values": {"refractive_index_at_long_wavelengths": 2.12, "electronic_permittivity": 4.49, "refractive_index_at_589_nm": 2.21, "refractive_index_at_589_nm_by_polarisation": {"along a": 2.23, "along b": 2.27, "along c": 2.12}, "birefringence_at_long_wavelengths": 0.115, "birefringence_at_589_nm": 0.153, "abbe_number": 17, "onset_of_direct_absorption_at_1_per_μm_eV": 4.1, "onset_above_band_gap_eV": 0.35, "onset_of_direct_absorption_at_10_per_μm_eV": 4.28, "direct_absorption_at_589_nm_per_μm": 0, "efficiency_of_an_ideal_solar_cell_0.5_μm_thick_by_direct_absorption_percent": 0.0}, "ground_state": {"method": "r²SCAN+rVV10", "program": "our DFT code", "energy_above_hull_meV_per_atom": 29, "magnetic_order_without_4f_moments": "none"}, "notes_on_the_results": {"notes": ["Every transition is moved up by 0.62 eV, which makes the least direct gap 3.75 eV, as in HSE06. That is also its band gap.", "The transition across r²SCAN+rVV10's least direct gap, at Γ, is forbidden or nearly so: its Kane energy 2|p|²/m is under 0.01 eV. The first transition at that point whose mean Kane energy is 1 eV or more lies 0.37 eV higher.", "Direct absorption that is under 1 per μm, but can still matter in a thick piece, begins at the least direct gap of 3.75 eV.", "Some polarisation reaches 1 per μm at 4.09 eV, and at 4.19 eV all of them do, a spread of 0.11 eV. By axis, it is first reached at 4.09 eV along a, 4.17 eV along b and 4.19 eV along c.", "Up to 11 eV, the mean ε₂, smoothed by 0.1 eV, has peaks of 5.8 at 5.0 eV, 5.5 at 6.3 eV and 7.4 at 8.0 eV.", "The remaining notes are on the crystal's structure and ground state.", "The crystal's relaxation moved far from the starting structure."]}, "run_times": {"this_property": ["Our DFT code, HSE06 single point with band energies (6 atoms, 32 k-points, bands at 1 k-point): 21 s on 16 vCPUs (Intel Xeon).", "Our DFT code, r²SCAN+rVV10 single point with independent-particle optics (6 atoms, 96 k-points, 48-point k-mesh for the optics, 66 bands, k·p interpolation between the k-points): 46 s on 4 vCPUs (Intel Xeon).", "Our DFT code, r²SCAN+rVV10 single point with independent-particle optics (6 atoms, 96 k-points, 1 k-point for the optics, 24 empty bands): 21 s on 4 vCPUs (Intel Xeon).", "Together these used 10 vCPU-minutes."]}}